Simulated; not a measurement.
{"material": "amorphous Ta₀.₈Zr₀.₂O₂.₄ on Si", "family": "amorphous insulators on silicon, germanium and other cubic channels", "design": {"channel": "Si", "host": "Ta", "guest": "Zr", "share": 0.2, "nitrogen": 0}, "what": "one cell of amorphous Ta₀.₈Zr₀.₂O₂.₄", "formula": "Ta24Zr6O72", "method": "Quenched from the melt with the learned potential PET-MAD, which also gave the vibrations, and relaxed with its cell in r²SCAN (our DFT code). The gap with vibrations is from one snapshot, so its difference from the gap at rest is noisy. A gap is at Γ. It passes over one filled level for every 20 anions, and up to as many empty ones that are spread over fewer than ten atoms. The optical permittivity is from r²SCAN in VASP.", "check_against_measurements": {"summary": "This method failed its check, against internal photoemission from one group on 12 channels and photoemission from seven groups on silicon. Between channels, a change in the insulator's conduction edge over the channel's valence edge was 0.68 eV off (root mean square), where 0.5 was allowed and predicting no change gives 0.70. A change of insulator was 0.69 eV off for electrons, against 0.64, and 0.87 for holes, against 0.92. Without silica, both were about twice as far off as predicting no change. Against internal photoemission, the conduction edges of insulators other than silica lay 0.5 eV too low on silicon, on average, and 0.5 eV too high on germanium. Barriers for holes were 0.7 eV too high on average, and Al₂O₃'s and HfO₂'s on silicon 0.9 to 2.3 eV too high. Nine of the alloy channels weren't compared, SiGe among them. The channel's gap, which the barrier for electrons subtracts, is unchecked, as are the density, the permittivity and the bonds.", "properties": {}}, "caveats": ["By our own rule, a cell is partly crystallised if its cations' strongest Bragg peak is over half a perfect crystal's. Glassy ones have 0.15 to 0.4 of it, and some lie between.", "The hybrid's gaps of these glasses can miss those of real films by about 2 eV either way. Silica's is 9.9 eV against a measured 8.9 (Afanas'ev and Stesmans, 2000)."], "quench_ps": 13.8, "partly_crystallised": false, "density_g_cm3": 6.18, "optical_permittivity_zz": 3.776, "gap_ev": {"r2scan": 4.095, "hse06": 5.153, "dielectric_dependent_pbe0": 6.058, "dielectric_dependent_pbe0_with_vibrations": 5.746}, "cations": {"Ta": {"anions_around": 5.542, "median_bond_angstrom": 1.95}, "Zr": {"anions_around": 6.0, "median_bond_angstrom": 2.083}}, "largest_force_left_ev_angstrom": 0.036, "structure_from_learned_potential": {"lattice_angstrom": [[11.713, 0.0, 0.0], [0.0, 11.713, 0.0], [0.0, 0.0, 11.713]], "sites_fractional": [["Ta", 0.8949, 0.1183, 0.0968], ["Ta", 0.3524, 0.3882, 0.4399], ["O", 0.4769, 0.5136, 0.7684], ["O", 0.9563, 0.5078, 0.0622], ["Zr", 0.4834, 0.8818, 0.9498], ["O", 0.3768, 0.7243, 0.7096], ["O", 0.8139, 0.7436, 0.476], ["Ta", 0.7716, 0.9143, 0.796], ["O", 0.7582, 0.4679, 0.616], ["O", 0.68, 0.4471, 0.3699], ["Ta", 0.2519, 0.7501, 0.1079], ["O", 0.6693, 0.2072, 0.2813], ["O", 0.8861, 0.1884, 0.948], ["O", 0.6448, 0.6061, 0.5193], ["Zr", 0.5014, 0.653, 0.6247], ["Ta", 0.9569, 0.1725, 0.8043], ["O", 0.5115, 0.3033, 0.4405], ["O", 0.6197, 0.9192, 0.8382], ["O", 0.8915, 0.2155, 0.2174], ["O", 0.7219, 0.6669, 0.1372], ["Ta", 0.6228, 0.4289, 0.5163], ["O", 0.9131, 0.2495, 0.6704], ["O", 0.644, 0.6462, 0.7294], ["O", 0.6556, 0.0197, 0.4805], ["O", 0.9207, 0.3757, 0.4203], ["O", 0.0254, 0.6295, 0.3933], ["O", 0.0727, 0.0636, 0.8125], ["O", 0.1653, 0.5309, 0.927], ["Ta", 0.3804, 0.2169, 0.0122], ["O", 0.5404, 0.8118, 0.5558], ["Zr", 0.9144, 0.3956, 0.5837], ["Ta", 0.2387, 0.0327, 0.8107], ["O", 0.3214, 0.1512, 0.1573], ["Ta", 0.0293, 0.6195, 0.9477], ["Zr", 0.1211, 0.5929, 0.5407], ["O", 0.5195, 0.5967, 0.211], ["O", 0.2318, 0.7811, 0.2658], ["O", 0.2755, 0.1286, 0.6937], ["O", 0.3801, 0.4101, 0.2877], ["Zr", 0.4138, 0.4764, 0.1327], ["Ta", 0.5724, 0.7399, 0.1816], ["O", 0.0366, 0.8732, 0.4079], ["O", 0.8084, 0.7885, 0.7003], ["O", 0.1991, 0.748, 0.5062], ["Ta", 0.5851, 0.5733, 0.8815], ["O", 0.4627, 0.5, 0.5269], ["O", 0.1779, 0.6089, 0.7059], ["O", 0.237, 0.9171, 0.0646], ["O", 0.5186, 0.2511, 0.1051], ["O", 0.3777, 0.8887, 0.4041], ["Ta", 0.2118, 0.8719, 0.4027], ["O", 0.7335, 0.5171, 0.9217], ["Ta", 0.8026, 0.5378, 0.0666], ["Ta", 0.6061, 0.1669, 0.426], ["O", 0.08, 0.7433, 0.8571], ["O", 0.446, 0.2478, 0.8583], ["Ta", 0.1988, 0.0513, 0.1391], ["O", 0.0596, 0.1118, 0.0878], ["O", 0.1054, 0.7065, 0.0777], ["Ta", 0.5328, 0.9131, 0.4351], ["O", 0.0803, 0.4295, 0.6262], ["O", 0.3596, 0.2975, 0.5981], ["O", 0.3078, 0.5998, 0.1181], ["O", 0.7255, 0.1022, 0.0858], ["O", 0.5725, 0.3414, 0.6579], ["O", 0.2203, 0.0128, 0.5019], ["O", 0.237, 0.4941, 0.4658], ["Ta", 0.1243, 0.4434, 0.7908], ["O", 0.931, 0.5894, 0.5951], ["Ta", 0.5837, 0.1113, 0.1512], ["O", 0.8912, 0.7649, 0.2247], ["O", 0.2689, 0.2439, 0.4166], ["O", 0.0625, 0.2996, 0.8323], ["O", 0.3812, 0.9628, 0.8454], ["O", 0.7662, 0.4205, 0.1631], ["O", 0.9775, 0.5269, 0.8233], ["O", 0.8762, 0.6947, 0.9955], ["O", 0.5581, 0.7136, 0.9457], ["O", 0.8374, 0.0523, 0.7561], ["O", 0.4398, 0.8074, 0.1174], ["Ta", 0.3099, 0.1389, 0.531], ["Ta", 0.7807, 0.6496, 0.6089], ["Ta", 0.8192, 0.8226, 0.0848], ["O", 0.1772, 0.9976, 0.2825], ["O", 0.32, 0.3551, 0.0378], ["O", 0.5388, 0.0453, 0.2953], ["O", 0.493, 0.037, 0.0381], ["O", 0.3119, 0.7552, 0.9344], ["O", 0.8409, 0.8963, 0.9343], ["O", 0.2788, 0.401, 0.7732], ["Ta", 0.2344, 0.7423, 0.7921], ["Ta", 0.9384, 0.7564, 0.3746], ["O", 0.891, 0.9606, 0.1379], ["O", 0.6633, 0.8656, 0.0938], ["Ta", 0.432, 0.3521, 0.7375], ["O", 0.5941, 0.81, 0.3237], ["Zr", 0.7967, 0.3332, 0.3121], ["O", 0.7203, 0.2652, 0.4865], ["O", 0.2558, 0.1223, 0.9504], ["O", 0.4566, 0.0851, 0.4986], ["O", 0.5195, 0.4838, 0.9941], ["O", 0.2022, 0.8892, 0.7392]]}, "structure_after_r2scan": {"lattice_angstrom": [[11.969, -0.043, 0.058], [-0.043, 11.309, -0.074], [0.058, -0.074, 11.995]], "sites_fractional": [["Ta", 0.9014, 0.1422, 0.0906], ["Ta", 0.3539, 0.3903, 0.4409], ["O", 0.4832, 0.5029, 0.7788], ["O", 0.9542, 0.4917, 0.037], ["Zr", 0.4726, 0.8794, 0.9407], ["O", 0.3706, 0.7048, 0.7251], ["O", 0.8107, 0.7498, 0.4927], ["Ta", 0.7618, 0.9114, 0.8055], ["O", 0.7535, 0.4596, 0.6176], ["O", 0.6718, 0.4511, 0.3745], ["Ta", 0.2658, 0.7399, 0.1084], ["O", 0.6764, 0.2043, 0.2774], ["O", 0.8992, 0.207, 0.9441], ["O", 0.6419, 0.6057, 0.5313], ["Zr", 0.4995, 0.6501, 0.6357], ["Ta", 0.9626, 0.1727, 0.8023], ["O", 0.5105, 0.3006, 0.4371], ["O", 0.6108, 0.9191, 0.8353], ["O", 0.8954, 0.246, 0.2056], ["O", 0.7131, 0.6896, 0.1128], ["Ta", 0.62, 0.424, 0.5186], ["O", 0.9154, 0.2409, 0.6689], ["O", 0.6409, 0.645, 0.735], ["O", 0.6457, 0.0123, 0.4763], ["O", 0.9119, 0.3744, 0.4214], ["O", 0.0082, 0.6286, 0.3929], ["O", 0.0738, 0.0592, 0.8097], ["O", 0.1868, 0.5647, 0.8918], ["Ta", 0.3912, 0.2016, 0.0106], ["O", 0.5173, 0.8096, 0.5595], ["Zr", 0.9078, 0.389, 0.5811], ["Ta", 0.2374, 0.0284, 0.809], ["O", 0.3226, 0.1436, 0.1516], ["Ta", 0.0394, 0.623, 0.9529], ["Zr", 0.114, 0.5931, 0.5272], ["O", 0.5328, 0.5948, 0.2061], ["O", 0.235, 0.7759, 0.2598], ["O", 0.2759, 0.122, 0.6906], ["O", 0.3868, 0.4165, 0.2935], ["Zr", 0.4335, 0.4607, 0.1367], ["Ta", 0.5715, 0.7471, 0.1814], ["O", 0.0319, 0.8773, 0.4055], ["O", 0.8072, 0.7852, 0.7115], ["O", 0.1904, 0.7472, 0.4913], ["Ta", 0.5904, 0.5683, 0.8867], ["O", 0.4611, 0.4995, 0.5328], ["O", 0.1644, 0.6158, 0.6885], ["O", 0.226, 0.9081, 0.068], ["O", 0.5222, 0.2423, 0.1099], ["O", 0.3689, 0.8881, 0.3968], ["Ta", 0.2058, 0.875, 0.3916], ["O", 0.742, 0.5282, 0.9219], ["Ta", 0.8134, 0.5499, 0.0614], ["Ta", 0.6024, 0.1615, 0.4166], ["O", 0.0731, 0.7559, 0.8696], ["O", 0.4432, 0.2393, 0.8552], ["Ta", 0.1946, 0.0522, 0.1342], ["O", 0.0617, 0.1246, 0.0876], ["O", 0.1269, 0.6733, 0.0812], ["Ta", 0.519, 0.9071, 0.4372], ["O", 0.0753, 0.4232, 0.6162], ["O", 0.3586, 0.2962, 0.5938], ["O", 0.3328, 0.5906, 0.1134], ["O", 0.7357, 0.1218, 0.079], ["O", 0.5645, 0.3311, 0.6528], ["O", 0.2132, 0.0117, 0.4975], ["O", 0.2357, 0.4941, 0.4637], ["Ta", 0.1269, 0.449, 0.769], ["O", 0.9239, 0.5835, 0.5989], ["Ta", 0.5975, 0.0988, 0.1475], ["O", 0.8648, 0.7784, 0.2448], ["O", 0.2739, 0.2413, 0.4159], ["O", 0.0722, 0.3, 0.8171], ["O", 0.3832, 0.9678, 0.8385], ["O", 0.7749, 0.4542, 0.1781], ["O", 0.9928, 0.5258, 0.826], ["O", 0.9025, 0.7023, 0.0335], ["O", 0.5552, 0.7137, 0.9453], ["O", 0.8362, 0.0508, 0.7759], ["O", 0.4421, 0.8106, 0.1159], ["Ta", 0.3097, 0.1358, 0.5303], ["Ta", 0.7771, 0.6469, 0.6164], ["Ta", 0.8146, 0.8403, 0.1011], ["O", 0.1708, 0.0, 0.2764], ["O", 0.3373, 0.3483, 0.0377], ["O", 0.539, 0.0464, 0.2914], ["O", 0.4971, 0.0377, 0.031], ["O", 0.3177, 0.759, 0.9386], ["O", 0.8146, 0.8799, 0.9444], ["O", 0.2808, 0.4036, 0.7629], ["Ta", 0.2311, 0.7208, 0.8051], ["Ta", 0.926, 0.7629, 0.3844], ["O", 0.8963, 0.9779, 0.136], ["O", 0.6653, 0.9035, 0.1317], ["Ta", 0.4296, 0.3446, 0.7367], ["O", 0.5831, 0.8021, 0.3294], ["Zr", 0.7912, 0.3435, 0.3113], ["O", 0.7142, 0.2625, 0.4823], ["O", 0.2574, 0.1155, 0.9511], ["O", 0.4519, 0.0786, 0.494], ["O", 0.5377, 0.473, 0.999], ["O", 0.207, 0.876, 0.7504]]}, "run_times": ["r²SCAN and HSE06 on the channel's crystal in our DFT code (8 atoms): 26 s on 16 vCPUs (Intel Xeon).", "melt, quench and vibrations of the glass with PET-MAD, 6 runs (102 atoms): 1,715 to 2,335 s each on 4 vCPUs (AMD EPYC).", "r²SCAN relaxation of the glass in our DFT code, 6 runs (102 atoms): 155 to 706 s each on 16 vCPUs (AMD EPYC, Intel Xeon).", "levels of the glass in our DFT code, once with HSE06 and twice with dielectric-dependent PBE0, 6 runs (102 atoms): 249 to 494 s each on 16 vCPUs (AMD EPYC, Intel Xeon).", "melt and quench of the insulator on the channel with PET-MAD, 10 runs (206 atoms): 583 to 1,269 s each on 16 vCPUs (AMD EPYC, Intel Xeon).", "r²SCAN relaxation of the stack in our DFT code, 10 runs (206 atoms): 92 to 296 s each on 16 vCPUs (AMD EPYC, Intel Xeon)."]}